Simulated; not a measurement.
{"material": "Ag on GaAs(110)", "family": "semiconductors under one contact", "design": {"semiconductor": "GaAs", "face": "(110)", "contact": "Ag"}, "name": "Ag on GaAs(110)", "semiconductor": "GaAs", "semiconductor_face": "(110)", "contact": "Ag", "contact_structure": "fcc", "contact_space_group": "Fm-3m", "spin": "none, so any magnetic order is left out", "terminating_element": null, "segregated_element": null, "method": "Periodic cells of alternating semiconductor and contact, each with two interfaces and its own orientation of the contact, which takes the strain. The learned potential PET-MAD chose each cell's endings and arrangement. Our DFT code then relaxed all but the semiconductor's middle in r²SCAN (PAW, 480 eV). A barrier joins r²SCAN's Fermi level to the bulk's HSE06 band edges through the electrostatic potential in that middle, with spin–orbit coupling in the valence edge. It and the interface energy are means of the cell's two interfaces. The interface energy is against the bulk semiconductor and the strained contact, whose strain energy is the learned potential's, at the chemical potentials given, and against the pure element for any added atoms. A relaxation has settled once its forces are under 0.12 eV/Å and the next step promises under 0.03 eV, or once they are under 0.35 eV/Å and two steps have gained under 0.03 eV.", "check_against_measurements": {"summary": "The calculated electron barriers were compared with 84 published values, for cleanly laid metals and a few silicides on 16 semiconductors, and their difference between two semiconductors under one contact was 0.42 eV off (root mean square), or 0.38 eV without two partly finished cases. Diamond, SiC, GaN and ZnO were then set aside, as their barriers had been 0.6 to 1.2 eV off in separate checks of changing the contact, and on the other eleven it was 0.30 eV off, against 0.58 eV for predicting none, with barriers that were 0.16 eV too low on average, and nearly 0.4 eV on ZnS, ZnTe and CdTe. The difference between two contacts on one III–V crystal was worse than predicting none, and so was that between two nitrides or other such compounds on Si or Ge. On Ge, counting a later comparison, six of the seven contacts that were calculated under 0.35 eV measure 0.49 to 0.60. The ordered alloys, InAs, GaSb, AlSb, AlP, BP, BAs, BeTe, CdSe, the polar faces of CdS, compound contacts on any of these but Si and Ge, hole barriers, interface energies and the effect of changing the face are unchecked.", "properties": {"electron barrier": {"bar": "missed, with an error in a change of 0.42 eV, against a bar of 0.40 and 1.50 for predicting no change, once two partly finished cases are counted", "least_change_taken_as_resolved": "0.45 eV"}}, "failed": {"a barrier's change between two contacts on one III–V crystal": "an error in a change of 0.22 eV, against a bar of 0.40 and 0.17 for predicting no change", "a barrier's change between two nitrides or other such compounds on Si or Ge": "an error in a change of 0.36 eV, against a bar of 0.40 and 0.26 for predicting no change"}}, "notes": ["arsenic's chemical potential is against its layers as r²SCAN relaxed them, which lie much further apart than in grey arsenic", "every interface is clean and at 0 K; the search lets the outer 3 to 4 Å of each crystal mix, which for a reactive metal can take up most or all of the contact, as that may be only 11 Å thick", "the search is short and can miss the lowest arrangement, and the barriers have no image lowering or band bending", "the k-mesh is shifted to leave out the zone's centre, so states at a band's very edge aren't sampled; a negative barrier means that the Fermi level lies in the band, and its size is rough", "VASP supplied the band edges' small steps from the k-mesh to the true extrema, and the spin–orbit shift"], "electron_barrier_eV": 0.73, "hole_barrier_eV": 0.5, "hse06_band_gap_eV": 1.23, "interface_energy_J_per_m2": 0.9, "values_are": "means over the cells", "cells_without_a_result": 0, "barrier_standard_error_eV": 0.08, "barrier_standard_error_is": "from the 0.14 eV by which such a contact's cells usually scatter", "chemical_potentials_against_the_elements_eV": {"Ga": -0.45, "As": -0.45, "Ag": 0.0}, "cells": [{"contact_face": "(110)", "contact_strains_percent": [-2.3, -2.3], "area_angstrom2": 45.5, "formula": "Ag40As26Ga26", "electron_barrier_eV": 0.81, "hole_barrier_eV": 0.42, "interface_energy_J_per_m2": 0.85, "k_mesh": [4, 4, 1], "largest_force_eV_per_angstrom": 0.04, "relaxation_settled": true, "thickest_mixed_layer_angstrom": 0.0, "contact_atoms": 40, "contact_atoms_over_3.6_angstrom_from_the_semiconductors": 28, "structure_from_the_learned_potential": {"lattice_angstrom": [[4.01, 5.671, 0.0], [-4.01, 5.671, 0.0], [0.038, -2.864, 41.228]], "species": ["Ag", "Ag", "Ag", "Ag", "Ag", "Ag", "Ag", "Ag", "Ag", "Ag", "Ag", "Ag", "Ag", "Ag", "Ga", "Ga", "As", "As", "As", "As", "Ga", "Ga", "Ga", "Ga", "As", "As", "Ga", "As", "Ga", "As", "Ga", "As", "Ga", "As", "Ga", "As", "Ga", "As", "Ga", "As", "Ga", "As", "Ga", "As", "Ga", "As", "Ga", "As", "Ga", "As", "Ga", "As", "Ga", "As", "As", "As", "Ga", "Ga", "Ga", "Ga", "As", "As", "As", "As", "Ga", "Ga", "Ag", "Ag", "Ag", "Ag", "Ag", "Ag", "Ag", "Ag", "Ag", "Ag", "Ag", "Ag", "Ag", "Ag", "Ag", "Ag", "Ag", "Ag", "Ag", "Ag", "Ag", "Ag", "Ag", "Ag", "Ag", "Ag"], "cartesian_positions_angstrom": [[1.014, 2.154, -17.619], [1.013, 7.824, -17.618], [-2.986, 4.98, -17.604], [1.025, 4.98, -17.602], [3.027, 6.407, -16.157], [-0.985, 6.407, -16.158], [-0.978, 3.567, -16.12], [-0.978, 9.237, -16.117], [1.074, 7.846, -14.613], [0.992, 4.968, -14.629], [1.072, 2.176, -14.61], [-3.015, 4.968, -14.626], [3.012, 6.43, -13.261], [-0.996, 6.433, -13.261], [2.006, 8.534, -12.102], [-2.004, 8.535, -12.101], [0.001, 4.307, -12.098], [0.001, 9.977, -12.097], [2.011, 7.11, -10.052], [-1.999, 7.11, -10.052], [0.018, 5.684, -10.026], [0.018, 11.354, -10.025], [2.004, 8.511, -8.02], [-2.006, 8.511, -8.02], [-0.0, 4.258, -8.025], [-0.0, 9.928, -8.024], [0.0, 0.0, -6.015], [-2.005, 7.088, -6.015], [0.0, 5.671, -6.015], [2.005, 7.088, -6.015], [2.005, 2.835, -4.01], [0.0, 9.924, -4.01], [-2.005, 2.835, -4.01], [0.0, 4.253, -4.01], [-4.01, 5.671, -2.005], [-2.005, 7.088, -2.005], [0.0, 5.671, -2.005], [2.005, 7.088, -2.005], [2.005, 2.835, 0.0], [0.0, 9.924, 0.0], [-2.005, 2.835, 0.0], [0.0, 4.253, 0.0], [0.0, 0.0, 2.005], [-2.005, 7.088, 2.005], [0.0, 5.671, 2.005], [2.005, 7.088, 2.005], [-2.005, 8.506, 4.01], [0.0, 9.924, 4.01], [-2.005, 2.835, 4.01], [0.0, 4.253, 4.01], [0.0, 0.0, 6.015], [-2.005, 7.088, 6.015], [0.0, 5.671, 6.015], [2.005, 7.088, 6.015], [-0.003, 4.253, 8.019], [-0.003, 9.924, 8.018], [2.001, 8.508, 8.021], [-2.009, 8.508, 8.021], [0.013, 11.346, 10.022], [0.013, 5.676, 10.022], [2.006, 7.101, 10.052], [-2.005, 7.101, 10.052], [-0.007, 9.97, 12.094], [-0.008, 4.3, 12.095], [-2.012, 8.526, 12.1], [1.998, 8.524, 12.102], [-0.961, 6.437, 13.262], [3.046, 6.432, 13.264], [1.025, 4.955, 14.617], [-2.98, 4.955, 14.616], [1.104, 2.165, 14.619], [1.107, 7.835, 14.621], [-0.942, 9.223, 16.114], [-0.942, 3.552, 16.12], [-0.95, 6.389, 16.157], [3.062, 6.389, 16.157], [1.062, 4.96, 17.6], [-2.95, 4.96, 17.602], [1.05, 2.134, 17.618], [1.049, 7.805, 17.618], [-0.95, 6.378, 19.118], [-0.95, 9.214, 19.122], [3.06, 6.378, 19.118], [-0.95, 3.544, 19.122], [1.056, 2.123, 20.618], [1.056, 4.958, 20.609], [1.055, 7.794, 20.618], [-2.954, 4.958, 20.609], [-0.949, 3.539, 22.11], [-0.949, 6.374, 22.105], [-0.949, 9.21, 22.11], [3.061, 6.375, 22.105]]}, "structure_relaxed_in_r2scan": {"lattice_angstrom": [[4.01, 5.671, 0.0], [-4.01, 5.671, 0.0], [0.039, -2.86, 41.183]], "species": ["Ag", "Ag", "Ag", "Ag", "Ag", "Ag", "Ag", "Ag", "Ag", "Ag", "Ag", "Ag", "Ag", "Ag", "Ga", "Ga", "As", "As", "As", "As", "Ga", "Ga", "Ga", "Ga", "As", "As", "Ga", "As", "Ga", "As", "Ga", "As", "Ga", "As", "Ga", "As", "Ga", "As", "Ga", "As", "Ga", "As", "Ga", "As", "Ga", "As", "Ga", "As", "Ga", "As", "Ga", "As", "Ga", "As", "As", "As", "Ga", "Ga", "Ga", "Ga", "As", "As", "As", "As", "Ga", "Ga", "Ag", "Ag", "Ag", "Ag", "Ag", "Ag", "Ag", "Ag", "Ag", "Ag", "Ag", "Ag", "Ag", "Ag", "Ag", "Ag", "Ag", "Ag", "Ag", "Ag", "Ag", "Ag", "Ag", "Ag", "Ag", "Ag"], "cartesian_positions_angstrom": [[1.005, 2.152, -17.646], [1.005, 7.823, -17.646], [-2.98, 4.975, -17.6], [1.029, 4.976, -17.6], [3.03, 6.401, -16.149], [-0.98, 6.402, -16.149], [-0.97, 3.566, -16.123], [-0.97, 9.237, -16.122], [1.085, 7.84, -14.638], [0.997, 4.964, -14.62], [1.084, 2.169, -14.638], [-3.012, 4.964, -14.62], [3.023, 6.426, -13.261], [-0.986, 6.427, -13.261], [2.001, 8.525, -12.12], [-2.009, 8.525, -12.12], [-0.013, 4.307, -12.062], [-0.013, 9.977, -12.062], [2.007, 7.106, -10.029], [-2.003, 7.106, -10.029], [0.015, 5.68, -10.007], [0.015, 11.351, -10.007], [2.003, 8.512, -8.019], [-2.007, 8.512, -8.019], [-0.0, 4.258, -8.011], [-0.0, 9.928, -8.011], [0.0, 0.0, -6.015], [-2.005, 7.088, -6.015], [0.0, 5.671, -6.015], [2.005, 7.088, -6.015], [2.005, 2.835, -4.01], [0.0, 9.924, -4.01], [-2.005, 2.835, -4.01], [0.0, 4.253, -4.01], [-4.01, 5.671, -2.005], [-2.005, 7.088, -2.005], [0.0, 5.671, -2.005], [2.005, 7.088, -2.005], [2.005, 2.835, 0.0], [0.0, 9.924, 0.0], [-2.005, 2.835, 0.0], [0.0, 4.253, 0.0], [0.0, 0.0, 2.005], [-2.005, 7.088, 2.005], [0.0, 5.671, 2.005], [2.005, 7.088, 2.005], [-2.005, 8.506, 4.01], [0.0, 9.924, 4.01], [-2.005, 2.835, 4.01], [0.0, 4.253, 4.01], [0.0, 0.0, 6.015], [-2.005, 7.088, 6.015], [0.0, 5.671, 6.015], [2.005, 7.088, 6.015], [-0.0, 4.254, 8.011], [-0.0, 9.925, 8.011], [2.003, 8.508, 8.022], [-2.007, 8.508, 8.022], [0.016, 11.344, 10.009], [0.016, 5.673, 10.01], [2.009, 7.099, 10.03], [-2.001, 7.099, 10.03], [-0.007, 9.966, 12.064], [-0.007, 4.296, 12.064], [-2.003, 8.514, 12.125], [2.006, 8.513, 12.126], [-0.956, 6.422, 13.266], [3.052, 6.42, 13.267], [1.028, 4.949, 14.62], [-2.98, 4.949, 14.62], [1.114, 2.155, 14.648], [1.115, 7.826, 14.649], [-0.935, 9.22, 16.129], [-0.936, 3.55, 16.131], [-0.946, 6.382, 16.156], [3.064, 6.382, 16.156], [1.065, 4.955, 17.609], [-2.945, 4.955, 17.609], [1.04, 2.132, 17.656], [1.04, 7.802, 17.656], [-0.952, 6.381, 19.114], [-0.955, 9.218, 19.126], [3.058, 6.381, 19.114], [-0.955, 3.547, 19.126], [1.047, 2.121, 20.608], [1.046, 4.957, 20.589], [1.047, 7.792, 20.608], [-2.963, 4.957, 20.589], [-0.95, 3.543, 22.081], [-0.953, 6.38, 22.07], [-0.95, 9.214, 22.081], [3.057, 6.38, 22.07]]}}, {"contact_face": "(100)", "contact_strains_percent": [3.6, -2.3], "area_angstrom2": 68.2, "formula": "Ag56As39Ga39", "electron_barrier_eV": 0.65, "hole_barrier_eV": 0.58, "interface_energy_J_per_m2": 0.89, "k_mesh": [6, 2, 1], "largest_force_eV_per_angstrom": 0.028, "relaxation_settled": true, "thickest_mixed_layer_angstrom": 0.0, "contact_atoms": 56, "contact_atoms_over_3.6_angstrom_from_the_semiconductors": 40, "structure_from_the_learned_potential": {"lattice_angstrom": [[0.0, 5.671, 0.0], [-12.029, 0.0, 0.0], [2.003, -0.039, 40.975]], "species": ["Ag", "Ag", "Ag", "Ag", "Ag", "Ag", "Ag", "Ag", "Ag", "Ag", "Ag", "Ag", "Ag", "Ag", "Ag", "Ag", "As", "As", "As", "Ga", "Ga", "Ga", "As", "As", "As", "Ga", "Ga", "Ga", "Ga", "Ga", "Ga", "As", "As", "As", "Ga", "As", "Ga", "As", "Ga", "As", "Ga", "As", "Ga", "As", "Ga", "As", "Ga", "As", "Ga", "As", "Ga", "As", "Ga", "As", "Ga", "As", "Ga", "As", "Ga", "As", "Ga", "As", "Ga", "As", "Ga", "As", "Ga", "As", "Ga", "As", "Ga", "As", "Ga", "As", "Ga", "As", "As", "As", "As", "Ga", "Ga", "Ga", "Ga", "Ga", "Ga", "As", "As", "As", "Ga", "Ga", "Ga", "As", "As", "As", "Ag", "Ag", "Ag", "Ag", "Ag", "Ag", "Ag", "Ag", "Ag", "Ag", "Ag", "Ag", "Ag", "Ag", "Ag", "Ag", "Ag", "Ag", "Ag", "Ag", "Ag", "Ag", "Ag", "Ag", "Ag", "Ag", "Ag", "Ag", "Ag", "Ag", "Ag", "Ag", "Ag", "Ag", "Ag", "Ag", "Ag", "Ag", "Ag", "Ag"], "cartesian_positions_angstrom": [[-8.017, 1.087, -16.449], [-8.018, 3.94, -16.439], [-11.05, 1.12, -16.398], [-11.036, 3.974, -16.399], [-4.985, 1.119, -16.397], [-5.0, 3.973, -16.398], [-2.002, 4.0, -16.382], [-2.002, 1.155, -16.345], [-9.528, 2.472, -14.457], [-6.509, 2.472, -14.457], [-0.487, 5.473, -14.336], [-3.518, 5.472, -14.336], [-0.517, 2.575, -14.29], [-3.488, 2.575, -14.292], [-9.507, 5.369, -14.319], [-6.531, 5.369, -14.317], [-8.015, 4.376, -12.169], [-0.007, 4.34, -12.07], [-3.995, 4.342, -12.069], [-2.002, 2.884, -11.967], [-10.042, 2.916, -11.98], [-5.988, 2.915, -11.983], [-6.013, 1.417, -10.052], [-10.017, 1.415, -10.051], [-2.0, 1.414, -10.026], [-8.014, 5.67, -10.054], [-0.007, 5.679, -10.0], [-3.996, 5.681, -10.0], [-6.02, 2.831, -8.022], [-10.014, 2.83, -8.022], [-2.002, 2.839, -8.014], [-8.017, 4.259, -8.039], [-4.013, 4.247, -8.017], [-12.021, 4.247, -8.016], [0.0, 0.0, -6.015], [-2.005, 1.418, -6.015], [-8.019, 0.0, -6.015], [-10.024, 1.418, -6.015], [-4.01, 0.0, -6.015], [-6.015, 1.418, -6.015], [-10.024, 2.835, -4.01], [0.0, 4.253, -4.01], [-6.015, 2.835, -4.01], [-8.019, 4.253, -4.01], [-2.005, 2.835, -4.01], [-4.01, 4.253, -4.01], [-8.019, 0.0, -2.005], [-10.024, 1.418, -2.005], [-4.01, 0.0, -2.005], [-6.015, 1.418, -2.005], [0.0, 0.0, -2.005], [-2.005, 1.418, -2.005], [-6.015, 2.835, 0.0], [-8.019, 4.253, 0.0], [-2.005, 2.835, 0.0], [-4.01, 4.253, 0.0], [-10.024, 2.835, 0.0], [-12.029, 4.253, 0.0], [-4.01, 0.0, 2.005], [-6.015, 1.418, 2.005], [0.0, 0.0, 2.005], [-2.005, 1.418, 2.005], [-8.019, 0.0, 2.005], [-10.024, 1.418, 2.005], [-2.005, 2.835, 4.01], [-4.01, 4.253, 4.01], [-10.024, 2.835, 4.01], [-12.029, 4.253, 4.01], [-6.015, 2.835, 4.01], [-8.019, 4.253, 4.01], [0.0, 0.0, 6.015], [-2.005, 1.418, 6.015], [-8.019, 0.0, 6.015], [-10.024, 1.418, 6.015], [-4.01, 0.0, 6.015], [-6.015, 1.418, 6.015], [-4.006, 4.245, 8.012], [-8.027, 4.245, 8.012], [-12.032, 4.256, 8.033], [-6.017, 2.839, 8.014], [-2.0, 2.83, 8.022], [-10.034, 2.83, 8.022], [-4.025, 5.675, 9.999], [-8.013, 5.676, 9.998], [-12.034, 5.668, 10.048], [-6.019, 1.409, 10.023], [-2.007, 1.412, 10.05], [-10.031, 1.413, 10.05], [-10.009, 2.915, 11.978], [-2.03, 2.91, 11.981], [-6.02, 2.875, 11.969], [-4.025, 4.334, 12.066], [-8.014, 4.336, 12.066], [-0.006, 4.374, 12.16], [-10.539, 5.329, 14.314], [-4.528, 2.544, 14.284], [-7.501, 2.545, 14.284], [-1.496, 5.327, 14.317], [-4.504, 5.441, 14.34], [-7.526, 5.442, 14.339], [-10.523, 2.433, 14.448], [-1.516, 2.432, 14.451], [-6.015, 1.123, 16.346], [-6.016, 3.966, 16.381], [-8.999, 1.084, 16.393], [-9.012, 3.935, 16.394], [-3.033, 1.083, 16.397], [-3.021, 3.935, 16.397], [-12.03, 3.902, 16.432], [-12.03, 1.049, 16.442], [-4.522, 2.513, 18.432], [-1.516, 2.496, 18.446], [-10.513, 2.496, 18.445], [-7.509, 2.513, 18.431], [-4.523, 5.352, 18.443], [-1.517, 5.333, 18.455], [-10.512, 5.333, 18.454], [-7.508, 5.352, 18.441], [-3.006, 1.089, 20.485], [-12.029, 1.089, 20.481], [-9.023, 1.089, 20.485], [-6.015, 1.089, 20.489], [-3.006, 3.92, 20.486], [-12.029, 3.92, 20.485], [-9.023, 3.92, 20.485], [-6.015, 3.921, 20.486], [-1.491, 5.35, 22.53], [-10.538, 5.35, 22.53], [-7.532, 5.333, 22.515], [-4.496, 5.332, 22.515], [-1.493, 2.51, 22.541], [-10.536, 2.51, 22.541], [-7.532, 2.496, 22.524], [-4.497, 2.495, 22.524]]}, "structure_relaxed_in_r2scan": {"lattice_angstrom": [[0.0, 5.671, 0.0], [-12.029, 0.0, 0.0], [2.0, -0.022, 40.94]], "species": ["Ag", "Ag", "Ag", "Ag", "Ag", "Ag", "Ag", "Ag", "Ag", "Ag", "Ag", "Ag", "Ag", "Ag", "Ag", "Ag", "As", "As", "As", "Ga", "Ga", "Ga", "As", "As", "As", "Ga", "Ga", "Ga", "Ga", "Ga", "Ga", "As", "As", "As", "Ga", "As", "Ga", "As", "Ga", "As", "Ga", "As", "Ga", "As", "Ga", "As", "Ga", "As", "Ga", "As", "Ga", "As", "Ga", "As", "Ga", "As", "Ga", "As", "Ga", "As", "Ga", "As", "Ga", "As", "Ga", "As", "Ga", "As", "Ga", "As", "Ga", "As", "Ga", "As", "Ga", "As", "As", "As", "As", "Ga", "Ga", "Ga", "Ga", "Ga", "Ga", "As", "As", "As", "Ga", "Ga", "Ga", "As", "As", "As", "Ag", "Ag", "Ag", "Ag", "Ag", "Ag", "Ag", "Ag", "Ag", "Ag", "Ag", "Ag", "Ag", "Ag", "Ag", "Ag", "Ag", "Ag", "Ag", "Ag", "Ag", "Ag", "Ag", "Ag", "Ag", "Ag", "Ag", "Ag", "Ag", "Ag", "Ag", "Ag", "Ag", "Ag", "Ag", "Ag", "Ag", "Ag", "Ag", "Ag"], "cartesian_positions_angstrom": [[-8.015, 1.066, -16.442], [-8.015, 3.924, -16.421], [-11.033, 1.098, -16.39], [-11.034, 3.947, -16.378], [-4.998, 1.098, -16.39], [-4.997, 3.947, -16.378], [-2.001, 3.975, -16.343], [-2.001, 1.141, -16.329], [-9.53, 2.44, -14.46], [-6.503, 2.44, -14.461], [-0.465, 5.441, -14.342], [-3.537, 5.44, -14.342], [-0.515, 2.533, -14.29], [-3.488, 2.532, -14.29], [-9.49, 5.338, -14.326], [-6.541, 5.338, -14.325], [-8.017, 4.395, -12.129], [-0.006, 4.349, -12.046], [-3.998, 4.35, -12.046], [-2.002, 2.904, -11.988], [-10.038, 2.932, -11.997], [-5.996, 2.932, -11.997], [-6.013, 1.437, -10.049], [-10.022, 1.437, -10.049], [-2.003, 1.434, -10.03], [-8.017, 5.692, -10.046], [-0.006, 5.7, -9.998], [-3.999, 5.7, -9.998], [-6.019, 2.844, -8.026], [-10.018, 2.845, -8.026], [-2.004, 2.85, -8.019], [-8.018, 4.27, -8.036], [-4.013, 4.259, -8.016], [-12.025, 4.259, -8.016], [0.0, 0.0, -6.015], [-2.005, 1.418, -6.015], [-8.019, 0.0, -6.015], [-10.024, 1.418, -6.015], [-4.01, 0.0, -6.015], [-6.015, 1.418, -6.015], [-10.024, 2.835, -4.01], [0.0, 4.253, -4.01], [-6.015, 2.835, -4.01], [-8.019, 4.253, -4.01], [-2.005, 2.835, -4.01], [-4.01, 4.253, -4.01], [-8.019, 0.0, -2.005], [-10.024, 1.418, -2.005], [-4.01, 0.0, -2.005], [-6.015, 1.418, -2.005], [0.0, 0.0, -2.005], [-2.005, 1.418, -2.005], [-6.015, 2.835, 0.0], [-8.019, 4.253, 0.0], [-2.005, 2.835, 0.0], [-4.01, 4.253, 0.0], [-10.024, 2.835, 0.0], [-12.029, 4.253, 0.0], [-4.01, 0.0, 2.005], [-6.015, 1.418, 2.005], [0.0, 0.0, 2.005], [-2.005, 1.418, 2.005], [-8.019, 0.0, 2.005], [-10.024, 1.418, 2.005], [-2.005, 2.835, 4.01], [-4.01, 4.253, 4.01], [-10.024, 2.835, 4.01], [-12.029, 4.253, 4.01], [-6.015, 2.835, 4.01], [-8.019, 4.253, 4.01], [0.0, 0.0, 6.015], [-2.005, 1.418, 6.015], [-8.019, 0.0, 6.015], [-10.024, 1.418, 6.015], [-4.01, 0.0, 6.015], [-6.015, 1.418, 6.015], [-4.007, 4.256, 8.014], [-8.024, 4.256, 8.014], [-12.03, 4.267, 8.033], [-6.016, 2.848, 8.019], [-2.0, 2.843, 8.026], [-10.031, 2.843, 8.026], [-4.019, 5.695, 9.996], [-8.012, 5.695, 9.996], [-12.03, 5.688, 10.043], [-6.016, 1.428, 10.027], [-2.006, 1.431, 10.047], [-10.026, 1.431, 10.047], [-10.011, 2.925, 11.995], [-2.021, 2.924, 11.995], [-6.016, 2.897, 11.984], [-4.019, 4.341, 12.043], [-8.012, 4.342, 12.044], [-0.001, 4.387, 12.124], [-10.554, 5.31, 14.325], [-4.53, 2.511, 14.287], [-7.5, 2.511, 14.287], [-1.477, 5.308, 14.326], [-4.48, 5.418, 14.345], [-7.55, 5.418, 14.345], [-10.515, 2.413, 14.456], [-1.517, 2.411, 14.457], [-6.015, 1.118, 16.331], [-6.015, 3.95, 16.345], [-9.012, 1.073, 16.392], [-9.011, 3.921, 16.378], [-3.018, 1.072, 16.393], [-3.019, 3.92, 16.379], [-12.03, 3.896, 16.42], [-12.03, 1.039, 16.44], [-4.526, 2.507, 18.418], [-1.518, 2.492, 18.437], [-10.512, 2.493, 18.437], [-7.505, 2.507, 18.418], [-4.531, 5.349, 18.41], [-1.52, 5.324, 18.442], [-10.509, 5.325, 18.442], [-7.499, 5.349, 18.409], [-3.007, 1.082, 20.473], [-12.03, 1.083, 20.474], [-9.023, 1.082, 20.473], [-6.015, 1.084, 20.473], [-3.007, 3.919, 20.473], [-12.03, 3.92, 20.478], [-9.023, 3.919, 20.473], [-6.015, 3.921, 20.469], [-1.484, 5.351, 22.536], [-10.546, 5.35, 22.536], [-7.537, 5.327, 22.502], [-4.494, 5.327, 22.502], [-1.49, 2.508, 22.528], [-10.54, 2.508, 22.527], [-7.534, 2.495, 22.508], [-4.496, 2.495, 22.508]]}}, {"contact_face": "(110)", "contact_strains_percent": [-2.3, -2.3], "area_angstrom2": 68.2, "formula": "Ag56As39Ga39", "electron_barrier_eV": 0.72, "hole_barrier_eV": 0.5, "interface_energy_J_per_m2": 0.98, "k_mesh": [4, 4, 1], "largest_force_eV_per_angstrom": 0.028, "relaxation_settled": true, "thickest_mixed_layer_angstrom": 0.0, "contact_atoms": 56, "contact_atoms_over_3.6_angstrom_from_the_semiconductors": 41, "structure_from_the_learned_potential": {"lattice_angstrom": [[4.01, 5.671, 0.0], [-8.019, 5.671, 0.0], [-0.18, -2.843, 40.484]], "species": ["Ag", "Ag", "Ag", "Ag", "Ag", "Ag", "Ag", "Ag", "Ag", "Ag", "Ag", "Ag", "Ag", "Ag", "Ag", "Ag", "Ag", "Ag", "Ag", "Ga", "As", "As", "Ga", "Ga", "As", "As", "As", "As", "Ga", "Ga", "Ga", "Ga", "Ga", "Ga", "As", "As", "As", "Ga", "As", "Ga", "As", "Ga", "As", "Ga", "As", "Ga", "As", "Ga", "As", "Ga", "As", "Ga", "As", "Ga", "As", "Ga", "As", "Ga", "As", "Ga", "As", "Ga", "As", "Ga", "As", "Ga", "As", "Ga", "As", "Ga", "As", "Ga", "As", "Ga", "As", "Ga", "As", "Ga", "As", "As", "As", "As", "Ga", "Ga", "Ga", "Ga", "Ga", "Ga", "As", "As", "As", "As", "Ga", "Ga", "As", "As", "Ga", "Ag", "Ag", "Ag", "Ag", "Ag", "Ag", "Ag", "Ag", "Ag", "Ag", "Ag", "Ag", "Ag", "Ag", "Ag", "Ag", "Ag", "Ag", "Ag", "Ag", "Ag", "Ag", "Ag", "Ag", "Ag", "Ag", "Ag", "Ag", "Ag", "Ag", "Ag", "Ag", "Ag", "Ag", "Ag", "Ag", "Ag"], "cartesian_positions_angstrom": [[1.572, 7.654, -17.273], [0.247, 2.914, -17.254], [-5.083, 9.494, -17.233], [-1.074, 6.704, -17.225], [-3.767, 5.761, -17.222], [-2.428, 10.444, -17.2], [-1.77, 4.364, -15.796], [3.587, 6.216, -15.8], [0.9, 5.274, -15.773], [-5.754, 7.139, -15.737], [-4.454, 3.412, -15.732], [-3.021, 8.039, -15.651], [1.537, 7.678, -14.386], [-5.096, 9.468, -14.356], [0.264, 2.9, -14.29], [-6.452, 4.861, -14.179], [-3.773, 5.798, -14.172], [-1.053, 6.573, -14.066], [3.374, 6.321, -12.903], [-1.847, 8.236, -12.236], [-0.063, 4.61, -12.162], [-4.03, 4.268, -12.132], [-1.92, 2.989, -11.998], [1.834, 3.007, -11.952], [-3.909, 9.704, -11.923], [-6.032, 7.077, -10.088], [-2.013, 7.086, -10.043], [2.035, 7.125, -10.035], [-4.002, 5.641, -10.086], [0.007, 5.729, -9.972], [-4.006, 11.326, -9.979], [-6.017, 8.482, -8.037], [-1.998, 8.501, -8.03], [-1.999, 2.86, -8.007], [-4.018, 4.267, -8.04], [0.021, 4.253, -8.018], [-4.013, 9.899, -7.998], [-4.01, 5.671, -6.015], [-2.005, 7.088, -6.015], [0.0, 0.0, -6.015], [-6.015, 7.088, -6.015], [0.0, 5.671, -6.015], [-2.005, 1.418, -6.015], [-2.005, 8.506, -4.01], [-4.01, 4.253, -4.01], [2.005, 2.835, -4.01], [-4.01, 9.924, -4.01], [-2.005, 2.835, -4.01], [0.0, 4.253, -4.01], [-4.01, 5.671, -2.005], [-2.005, 7.088, -2.005], [0.0, 0.0, -2.005], [-6.015, 7.088, -2.005], [0.0, 5.671, -2.005], [-2.005, 1.418, -2.005], [-2.005, 8.506, 0.0], [-4.01, 4.253, 0.0], [2.005, 2.835, 0.0], [-4.01, 9.924, 0.0], [-2.005, 2.835, 0.0], [0.0, 4.253, 0.0], [-4.01, 5.671, 2.005], [-2.005, 7.088, 2.005], [0.0, 0.0, 2.005], [-6.015, 7.088, 2.005], [0.0, 5.671, 2.005], [-2.005, 1.418, 2.005], [-2.005, 8.506, 4.01], [-4.01, 4.253, 4.01], [2.005, 2.835, 4.01], [-4.01, 9.924, 4.01], [-2.005, 2.835, 4.01], [0.0, 4.253, 4.01], [-4.01, 5.671, 6.015], [-2.005, 7.088, 6.015], [0.0, 0.0, 6.015], [-6.015, 7.088, 6.015], [0.0, 5.671, 6.015], [-2.005, 1.418, 6.015], [-0.013, 4.229, 8.001], [-3.997, 4.252, 8.018], [-4.022, 9.939, 8.041], [-2.006, 8.529, 8.006], [-6.014, 8.505, 8.026], [-2.015, 2.81, 8.036], [-4.02, 5.73, 9.97], [-0.011, 5.648, 9.986], [-4.004, 11.319, 10.084], [-1.989, 7.122, 10.04], [-6.031, 7.098, 10.045], [1.974, 7.066, 10.081], [0.073, 4.044, 11.943], [-2.197, 3.014, 11.914], [-1.944, 8.669, 11.994], [-4.041, 9.962, 12.136], [-4.083, 4.605, 12.162], [-5.862, 8.267, 12.228], [-0.817, 6.298, 12.901], [-5.237, 6.618, 14.116], [-3.94, 11.475, 14.2], [1.397, 4.869, 14.223], [0.104, 8.558, 14.278], [-1.243, 3.776, 14.347], [-2.637, 7.693, 14.371], [0.807, 2.378, 15.701], [-4.625, 9.081, 15.741], [2.096, 7.141, 15.757], [-3.277, 5.271, 15.757], [-1.936, 10.035, 15.795], [-0.602, 6.222, 15.8], [1.408, 4.778, 17.218], [-3.939, 11.42, 17.238], [-5.255, 6.692, 17.236], [-1.251, 3.834, 17.24], [0.074, 8.586, 17.253], [-2.614, 7.651, 17.269], [-1.935, 10.004, 18.767], [2.075, 7.153, 18.75], [-4.611, 9.054, 18.756], [-3.263, 5.268, 18.756], [-0.594, 6.213, 18.746], [0.746, 2.426, 18.74], [-2.604, 7.627, 20.255], [1.406, 4.795, 20.236], [-5.272, 6.68, 20.254], [0.069, 8.58, 20.244], [-1.261, 3.853, 20.239], [-3.941, 11.411, 20.248], [-3.266, 5.259, 21.756], [0.743, 2.43, 21.73], [-1.939, 9.978, 21.744], [-0.603, 6.224, 21.737], [2.072, 7.174, 21.723], [-4.607, 9.038, 21.744]]}, "structure_relaxed_in_r2scan": {"lattice_angstrom": [[4.01, 5.671, 0.0], [-8.019, 5.671, 0.0], [-0.18, -2.844, 40.438]], "species": ["Ag", "Ag", "Ag", "Ag", "Ag", "Ag", "Ag", "Ag", "Ag", "Ag", "Ag", "Ag", "Ag", "Ag", "Ag", "Ag", "Ag", "Ag", "Ag", "Ga", "As", "As", "Ga", "Ga", "As", "As", "As", "As", "Ga", "Ga", "Ga", "Ga", "Ga", "Ga", "As", "As", "As", "Ga", "As", "Ga", "As", "Ga", "As", "Ga", "As", "Ga", "As", "Ga", "As", "Ga", "As", "Ga", "As", "Ga", "As", "Ga", "As", "Ga", "As", "Ga", "As", "Ga", "As", "Ga", "As", "Ga", "As", "Ga", "As", "Ga", "As", "Ga", "As", "Ga", "As", "Ga", "As", "Ga", "As", "As", "As", "As", "Ga", "Ga", "Ga", "Ga", "Ga", "Ga", "As", "As", "As", "As", "Ga", "Ga", "As", "As", "Ga", "Ag", "Ag", "Ag", "Ag", "Ag", "Ag", "Ag", "Ag", "Ag", "Ag", "Ag", "Ag", "Ag", "Ag", "Ag", "Ag", "Ag", "Ag", "Ag", "Ag", "Ag", "Ag", "Ag", "Ag", "Ag", "Ag", "Ag", "Ag", "Ag", "Ag", "Ag", "Ag", "Ag", "Ag", "Ag", "Ag", "Ag"], "cartesian_positions_angstrom": [[1.568, 7.648, -17.265], [0.25, 2.912, -17.273], [-5.079, 9.49, -17.236], [-1.076, 6.704, -17.224], [-3.772, 5.754, -17.201], [-2.422, 10.437, -17.194], [-1.766, 4.355, -15.784], [3.584, 6.201, -15.799], [0.897, 5.271, -15.781], [-5.761, 7.132, -15.729], [-4.46, 3.394, -15.702], [-3.022, 8.032, -15.631], [1.537, 7.659, -14.389], [-5.113, 9.47, -14.365], [0.264, 2.878, -14.31], [-6.467, 4.853, -14.206], [-3.777, 5.772, -14.19], [-1.058, 6.552, -14.062], [3.399, 6.327, -12.909], [-1.853, 8.226, -12.239], [-0.068, 4.625, -12.14], [-4.027, 4.256, -12.136], [-1.901, 2.975, -12.018], [1.831, 3.022, -11.962], [-3.922, 9.704, -11.899], [-6.033, 7.079, -10.085], [-2.018, 7.086, -10.015], [2.031, 7.14, -10.013], [-3.996, 5.636, -10.091], [0.008, 5.739, -9.96], [-4.014, 11.33, -9.979], [-6.018, 8.483, -8.042], [-2.004, 8.506, -8.027], [-1.996, 2.865, -8.003], [-4.019, 4.269, -8.034], [0.022, 4.259, -8.012], [-4.015, 9.908, -7.997], [-4.01, 5.671, -6.015], [-2.005, 7.088, -6.015], [0.0, 0.0, -6.015], [-6.015, 7.088, -6.015], [0.0, 5.671, -6.015], [-2.005, 1.418, -6.015], [-2.005, 8.506, -4.01], [-4.01, 4.253, -4.01], [2.005, 2.835, -4.01], [-4.01, 9.924, -4.01], [-2.005, 2.835, -4.01], [0.0, 4.253, -4.01], [-4.01, 5.671, -2.005], [-2.005, 7.088, -2.005], [0.0, 0.0, -2.005], [-6.015, 7.088, -2.005], [0.0, 5.671, -2.005], [-2.005, 1.418, -2.005], [-2.005, 8.506, 0.0], [-4.01, 4.253, 0.0], [2.005, 2.835, 0.0], [-4.01, 9.924, 0.0], [-2.005, 2.835, 0.0], [0.0, 4.253, 0.0], [-4.01, 5.671, 2.005], [-2.005, 7.088, 2.005], [0.0, 0.0, 2.005], [-6.015, 7.088, 2.005], [0.0, 5.671, 2.005], [-2.005, 1.418, 2.005], [-2.005, 8.506, 4.01], [-4.01, 4.253, 4.01], [2.005, 2.835, 4.01], [-4.01, 9.924, 4.01], [-2.005, 2.835, 4.01], [0.0, 4.253, 4.01], [-4.01, 5.671, 6.015], [-2.005, 7.088, 6.015], [0.0, 0.0, 6.015], [-6.015, 7.088, 6.015], [0.0, 5.671, 6.015], [-2.005, 1.418, 6.015], [-0.014, 4.238, 7.998], [-3.997, 4.26, 8.013], [-4.025, 9.943, 8.036], [-2.005, 8.537, 8.002], [-6.02, 8.51, 8.026], [-2.017, 2.813, 8.042], [-4.022, 5.742, 9.96], [-0.023, 5.657, 9.984], [-4.0, 11.315, 10.09], [-1.996, 7.141, 10.015], [-6.039, 7.102, 10.021], [1.972, 7.073, 10.081], [0.061, 4.054, 11.917], [-2.196, 3.035, 11.928], [-1.925, 8.66, 12.015], [-4.036, 9.95, 12.142], [-4.089, 4.626, 12.144], [-5.871, 8.255, 12.244], [-0.766, 6.311, 12.92], [-5.228, 6.58, 14.106], [-3.935, 11.441, 14.225], [1.394, 4.849, 14.245], [0.114, 8.546, 14.311], [-1.254, 3.785, 14.371], [-2.626, 7.672, 14.38], [0.812, 2.366, 15.679], [-4.625, 9.055, 15.72], [2.096, 7.132, 15.75], [-3.274, 5.27, 15.782], [-1.928, 10.024, 15.796], [-0.598, 6.204, 15.812], [1.418, 4.768, 17.219], [-3.94, 11.412, 17.228], [-5.256, 6.69, 17.246], [-1.245, 3.825, 17.255], [0.08, 8.581, 17.284], [-2.615, 7.644, 17.274], [-1.938, 10.0, 18.759], [2.079, 7.147, 18.744], [-4.61, 9.048, 18.75], [-3.254, 5.265, 18.769], [-0.592, 6.211, 18.73], [0.75, 2.416, 18.722], [-2.604, 7.624, 20.249], [1.406, 4.793, 20.211], [-5.262, 6.672, 20.23], [0.067, 8.575, 20.236], [-1.253, 3.843, 20.23], [-3.943, 11.407, 20.224], [-3.264, 5.25, 21.739], [0.752, 2.425, 21.688], [-1.937, 9.974, 21.718], [-0.603, 6.216, 21.711], [2.066, 7.171, 21.704], [-4.608, 9.037, 21.729]]}}], "notes_on_the_results": {"notes": ["the calculated gap is 0.2 to 0.4 eV narrower than the measured one"]}, "run_times": ["structure search with the learned potential PET-MAD, 3 runs (92 to 134 atoms): 561 to 696 s each on 16 vCPUs (AMD EPYC).", "r²SCAN relaxation in our DFT code, 3 runs (92 to 134 atoms): 75 to 192 s each on 16 vCPUs (AMD EPYC).", "r²SCAN single point in our DFT code (92 atoms): 424 s on 16 vCPUs (AMD EPYC).", "r²SCAN single point in our DFT code (134 atoms): 280 s on 16 vCPUs (Intel Xeon).", "r²SCAN single point in our DFT code (134 atoms): 283 s on 60 vCPUs (AMD EPYC)."]}